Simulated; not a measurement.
{"material": "amorphous SiO₂/largely crystalline HfO₂ with an oxide layer of 50% Mo and 50% Pm", "family": "dipole layers between amorphous silica and largely crystalline hafnia", "design": {"dopant": "Mo", "codopant": "Pm", "share": 50}, "added_cations_1e14_per_cm2": {"Mo": 3.63, "Pm": 3.63}, "method": "Learned potentials made this structure. NEP89 quenched the two films, and PET-MAD relaxed them, and then, with every mass set to 25 u, melted the middle of the stack at 5000 K, held it at 3200 K for 4.5 ps, cooled it to 1400 K in 9 ps and then to 100 K, and relaxed it. r²SCAN in our DFT code at 500 eV (PAW, Γ point, dipole correction) then relaxed it for up to 12 steps, towards 0.12 eV/Å. Atoms tagged 0 stayed where the potentials put them, and those tagged 2 moved as one body. The undoped stacks' and crystalline oxides' values were calculated beforehand in our DFT code, with the same PAW files. A threshold shift is the vacuum step of a blank, which is the same stack with a layer of HfO₂, less this stack's. The learned potential is poor for open 4f shells, so it melted La in place of Pm, and only the DFT relaxation tells the two apart. There Pm is trivalent, with its 4f electrons held in the core, so their levels are left out of the gap.", "check_against_measurements": "This method missed its check: for six elements, differences between mean shifts were 0.32 V off, where 0.25 was allowed and predicting no change gives 0.44. That supports a large change's direction, and not its size. The other quantities are unchecked. No measured shift was compared for Mo. No measured shift was compared for Pm.", "limits": "There is no silicon channel, gate metal or fixed charge, and the layer was put at the interface by hand. The potentials have no explicit long-range electrostatics. PET-MAD's energies favour large dipoles more than r²SCAN's do, so it probably exaggerates differences between layers. The slab's free faces can set its gap. The melt's height is fixed by an assumed volume for each oxide, which the added thickness mostly repeats.", "note": "This is one small glass. Its step scatters from glass to glass by 0.6 to 1.2 V, depending on the layer, so only the mean of many is a prediction. A state's shares are as our DFT code divides it among the atoms, and another division would give other shares.", "caution": "Some of these results are doubtful; see the notes after them.", "zero_of_the_shifts": "The blank only adds HfO₂ to HfO₂, which should shift nothing, yet its vacuum step lies 0.26 ± 0.05 V from that of the stack with no layer, for an unknown cause. So the zero of these shifts is unsure by about that much, and those from the blank were mostly more negative than the measured ones.", "threshold_shift_of_all_cells_V": {"mean": -0.366, "standard_error": 0.074, "cells": 124, "mean_from_the_stack_with_no_layer": -0.095}, "r2SCAN": {"vacuum_step_hafnia_less_silica_eV": -1.903, "slab_gap_eV": 1.487, "highest_filled_state_shares": {"Si": 0.0, "O": 0.94, "Hf": 0.06, "Mo": 0.0, "Pm": 0.0}, "lowest_empty_state_shares": {"Si": 0.01, "O": 0.39, "Hf": 0.01, "Mo": 0.58, "Pm": 0.0}, "threshold_shift_V": 0.209, "largest_force_left_eV_per_angstrom": 0.738, "dopants": {"Mo": {"effective_coordination_number": 4.04, "oxygen_bond_angstrom": 1.79, "share_of_its_oxygens_on_Si": 0.19, "share_of_its_oxygens_on_Hf": 0.25}, "Pm": {"effective_coordination_number": 5.38, "oxygen_bond_angstrom": 2.388, "share_of_its_oxygens_on_Si": 0.33, "share_of_its_oxygens_on_Hf": 0.5}}, "Si_O_Si_bridges": 44, "oxygens_on_one_Si": 8, "O_O_bonds": 0}, "structure_from_the_learned_potentials": {"cell_angstrom": [10.5, 10.5, 30.0], "elements": "Si O O O O O Si O O O O O Si Si O Si O O O Si O O O Si O Si Si Si O O Si Si O Si Si Si O O O Si Si O Si O O Si O O O O O Si O Si O O O O Si O Si O Si O O O O O O O O O O O O O O O Hf Hf O O O O O Hf Hf Hf Hf O O O O O O O Hf O Hf Hf O Hf O Hf Hf O O O O O Hf O O O O O O Hf O O O Hf O O Hf Hf O Hf O O Hf O Hf Hf O Hf O O O O O O Hf Hf O Mo O O O O O Mo O Pm O O O O O O O Pm Mo O O Pm Mo O Pm O", "tags": "11011111001111111000010010000111011000100000100000101010101000101110011111122212122121211121221121222221222111211212211212111112221221221112221111111111111111111111111111", "positions_angstrom": [[9.638, 2.578, 11.363], [4.104, 3.892, 15.397], [5.498, 1.942, 7.727], [5.595, 7.835, 11.835], [8.163, 1.954, 11.672], [3.702, 7.815, 9.857], [2.527, 6.827, 9.403], [3.793, 7.303, 19.037], [8.62, 5.064, 6.627], [3.021, 6.167, 7.933], [0.132, 5.167, 15.591], [6.872, 4.149, 11.034], [4.993, 8.516, 10.537], [6.763, 2.769, 11.886], [3.353, 5.415, 13.181], [9.994, 5.673, 14.182], [8.194, 6.393, 11.743], [2.45, 4.68, 5.724], [6.457, 4.384, 7.956], [3.416, 8.642, 6.188], [3.221, 0.674, 7.367], [8.211, 5.714, 9.214], [1.993, 8.897, 6.984], [6.089, 3.212, 6.904], [0.656, 5.541, 13.003], [8.752, 9.887, 7.249], [2.376, 6.126, 6.418], [6.188, 8.374, 7.739], [5.011, 3.895, 5.901], [3.659, 1.669, 9.799], [4.275, 5.286, 14.493], [4.144, 1.032, 11.186], [9.232, 0.253, 5.95], [8.178, 5.157, 10.743], [2.042, 5.234, 12.185], [0.744, 7.982, 7.51], [3.233, 3.182, 7.719], [9.786, 8.64, 7.421], [1.122, 7.58, 9.043], [7.53, 5.58, 7.743], [8.826, 3.444, 6.528], [0.48, 1.343, 7.567], [0.002, 1.269, 6.007], [3.533, 9.895, 5.158], [2.2, 5.968, 10.753], [3.462, 3.5, 6.12], [7.404, 2.807, 6.057], [4.726, 8.61, 7.121], [8.807, 0.345, 8.568], [3.287, 2.171, 5.213], [8.599, 4.734, 13.972], [3.953, 1.818, 8.268], [0.194, 2.238, 12.542], [2.821, 0.724, 5.76], [2.155, 3.676, 11.747], [9.991, 2.781, 5.6], [5.462, 1.864, 11.613], [9.069, 2.975, 8.07], [7.104, 4.28, 14.417], [6.768, 6.92, 7.321], [9.789, 1.638, 8.627], [0.836, 6.633, 6.58], [1.802, 2.36, 12.59], [7.237, 9.408, 7.075], [4.519, 10.008, 10.991], [10.33, 1.836, 10.105], [9.458, 4.147, 11.014], [3.229, 7.18, 5.507], [1.272, 0.677, 5.246], [0.142, 9.374, 15.988], [6.616, 3.077, 13.472], [6.11, 8.606, 9.338], [6.256, 5.29, 20.957], [1.023, 5.375, 20.71], [9.03, 1.798, 21.244], [10.134, 5.359, 24.793], [2.077, 5.365, 24.832], [7.646, 3.617, 23.024], [2.359, 1.902, 19.34], [0.929, 0.11, 24.413], [6.442, 10.228, 19.493], [10.172, 3.609, 22.836], [2.079, 8.859, 24.832], [8.022, 8.756, 17.444], [4.879, 5.371, 24.774], [10.41, 0.185, 20.739], [3.51, 8.864, 23.298], [0.001, 3.671, 20.686], [5.652, 3.285, 17.321], [4.854, 1.614, 16.254], [4.881, 1.87, 24.776], [9.054, 8.951, 21.189], [10.171, 7.111, 22.836], [4.92, 7.116, 22.816], [6.195, 1.918, 20.893], [3.718, 0.161, 19.081], [8.762, 5.367, 23.32], [2.104, 2.621, 14.174], [8.762, 1.867, 23.32], [0.93, 7.112, 24.415], [7.648, 7.119, 23.025], [6.17, 0.119, 24.408], [4.879, 8.868, 24.772], [2.395, 9.0, 19.426], [0.931, 3.611, 24.415], [2.391, 0.111, 23.015], [4.919, 3.614, 22.82], [1.2, 8.916, 21.044], [9.022, 5.353, 21.174], [8.612, 5.39, 17.611], [6.172, 3.618, 24.407], [3.669, 1.913, 21.109], [3.995, 8.86, 21.073], [7.319, 5.369, 24.837], [4.086, 3.059, 18.811], [2.394, 3.614, 23.018], [10.135, 8.867, 24.792], [7.729, 1.83, 19.609], [2.497, 8.297, 13.816], [2.081, 1.86, 24.832], [0.944, 3.253, 18.853], [6.172, 7.119, 24.405], [3.77, 5.287, 21.12], [7.883, 9.79, 14.778], [4.967, 6.874, 20.75], [7.957, 8.862, 19.434], [9.638, 1.527, 15.519], [3.511, 1.864, 23.3], [7.322, 1.87, 24.842], [7.644, 0.12, 23.026], [5.023, 3.651, 20.631], [7.319, 8.87, 24.838], [3.51, 5.366, 23.3], [4.92, 0.26, 20.681], [2.391, 7.114, 23.013], [8.762, 8.87, 23.319], [9.138, 7.14, 19.339], [5.001, 5.401, 17.519], [1.086, 1.903, 20.983], [4.918, 0.117, 22.819], [10.139, 1.861, 24.789], [10.17, 0.107, 22.833], [0.12, 7.098, 20.707], [7.836, 5.452, 19.528], [9.39, 7.145, 14.449], [3.333, 8.915, 15.134], [7.029, 3.835, 15.943], [9.002, 0.236, 19.239], [7.068, 1.771, 17.649], [6.502, 3.788, 19.079], [3.854, 6.568, 15.443], [3.568, 6.422, 17.403], [5.096, 8.974, 14.935], [6.502, 10.241, 16.677], [1.233, 0.158, 19.103], [5.921, 5.481, 14.193], [2.926, 0.228, 15.157], [2.228, 5.418, 17.508], [2.177, 2.14, 16.952], [2.958, 8.343, 16.885], [1.062, 7.648, 18.832], [9.958, 7.241, 16.997], [9.644, 10.349, 14.896], [10.294, 10.209, 13.336], [8.93, 3.494, 19.349], [9.82, 3.496, 17.021], [3.175, 2.058, 15.58], [6.588, 7.348, 19.631], [7.264, 7.663, 13.277], [2.855, 1.193, 12.178]]}, "structure_after_r2SCAN": {"cell_angstrom": [10.5, 10.5, 30.0], "elements": "Si O O O O O Si O O O O O Si Si O Si O O O Si O O O Si O Si Si Si O O Si Si O Si Si Si O O O Si Si O Si O O Si O O O O O Si O Si O O O O Si O Si O Si O O O O O O O O O O O O O O O Hf Hf O O O O O Hf Hf Hf Hf O O O O O O O Hf O Hf Hf O Hf O Hf Hf O O O O O Hf O O O O O O Hf O O O Hf O O Hf Hf O Hf O O Hf O Hf Hf O Hf O O O O O O Hf Hf O Mo O O O O O Mo O Pm O O O O O O O Pm Mo O O Pm Mo O Pm O", "tags": "11011111001111111000010010000111011000100000100000101010101000101110011111122212122121211121221121222221222111211212211212111112221221221112221111111111111111111111111111", "positions_angstrom": [[9.787, 2.636, 11.328], [4.355, 4.057, 15.152], [5.498, 1.942, 7.727], [5.745, 7.856, 11.858], [8.335, 1.976, 11.689], [3.741, 7.826, 9.903], [2.57, 6.848, 9.397], [4.124, 7.466, 18.912], [8.62, 5.064, 6.627], [3.021, 6.167, 7.933], [0.303, 5.128, 15.61], [7.01, 4.151, 11.046], [5.07, 8.492, 10.57], [6.917, 2.762, 11.872], [3.588, 5.624, 13.082], [10.194, 5.623, 14.182], [8.35, 6.393, 11.723], [2.45, 4.68, 5.724], [6.457, 4.384, 7.956], [3.416, 8.642, 6.188], [3.221, 0.674, 7.367], [8.24, 5.734, 9.195], [1.993, 8.897, 6.984], [6.089, 3.212, 6.904], [0.884, 5.571, 13.035], [8.752, 9.887, 7.249], [2.376, 6.126, 6.418], [6.188, 8.374, 7.739], [5.011, 3.895, 5.901], [3.745, 1.672, 9.812], [4.608, 5.471, 14.308], [4.283, 1.034, 11.173], [9.232, 0.253, 5.95], [8.295, 5.174, 10.712], [2.246, 5.282, 12.176], [0.744, 7.982, 7.51], [3.233, 3.182, 7.719], [9.786, 8.64, 7.421], [1.154, 7.59, 9.044], [7.53, 5.58, 7.743], [8.826, 3.444, 6.528], [0.48, 1.343, 7.567], [0.002, 1.269, 6.007], [3.533, 9.895, 5.158], [2.267, 5.936, 10.712], [3.462, 3.5, 6.12], [7.404, 2.807, 6.057], [4.726, 8.61, 7.121], [8.807, 0.345, 8.568], [3.287, 2.171, 5.213], [8.889, 4.628, 13.82], [3.953, 1.818, 8.268], [0.365, 2.365, 12.505], [2.821, 0.724, 5.76], [2.44, 3.705, 11.872], [9.991, 2.781, 5.6], [5.624, 1.852, 11.582], [9.069, 2.975, 8.07], [7.371, 4.322, 14.287], [6.768, 6.92, 7.321], [9.789, 1.638, 8.627], [0.836, 6.633, 6.58], [1.975, 2.37, 12.622], [7.237, 9.408, 7.075], [4.638, 10.006, 11.001], [10.405, 1.828, 10.081], [9.594, 4.185, 10.932], [3.229, 7.18, 5.507], [1.272, 0.677, 5.246], [0.644, 9.21, 15.846], [6.792, 3.053, 13.473], [6.143, 8.58, 9.337], [6.595, 5.507, 20.858], [1.354, 5.579, 20.515], [9.391, 1.964, 21.146], [10.506, 5.557, 24.681], [2.449, 5.563, 24.721], [8.017, 3.815, 22.913], [2.698, 2.077, 19.218], [1.301, 0.307, 24.301], [6.866, 10.48, 19.546], [10.544, 3.806, 22.724], [2.45, 9.056, 24.721], [8.386, 9.072, 17.202], [5.251, 5.569, 24.662], [10.767, 0.356, 20.62], [3.882, 9.061, 23.186], [0.355, 3.866, 20.548], [6.071, 3.452, 17.333], [5.332, 1.827, 16.095], [5.252, 2.068, 24.664], [9.406, 9.123, 21.026], [10.543, 7.309, 22.725], [5.292, 7.313, 22.704], [6.516, 2.134, 20.855], [4.049, 0.349, 19.001], [9.134, 5.564, 23.209], [2.288, 2.557, 14.231], [9.134, 2.064, 23.208], [1.302, 7.309, 24.303], [8.019, 7.316, 22.913], [6.542, 0.317, 24.296], [5.251, 9.066, 24.66], [2.721, 9.176, 19.3], [1.303, 3.808, 24.303], [2.763, 0.309, 22.903], [5.291, 3.812, 22.708], [1.56, 9.082, 20.91], [9.387, 5.599, 21.058], [8.84, 5.498, 17.539], [6.544, 3.816, 24.296], [4.003, 2.128, 21.0], [4.347, 9.045, 20.965], [7.691, 5.566, 24.725], [4.45, 3.228, 18.7], [2.766, 3.812, 22.906], [10.506, 9.065, 24.68], [8.057, 1.962, 19.593], [3.241, 8.489, 13.673], [2.453, 2.058, 24.72], [1.219, 3.376, 18.649], [6.544, 7.316, 24.293], [4.12, 5.499, 21.011], [8.579, 9.74, 14.248], [5.316, 7.093, 20.642], [8.309, 9.092, 19.218], [9.718, 1.241, 15.676], [3.883, 2.061, 23.189], [7.694, 2.068, 24.731], [8.015, 0.318, 22.914], [5.354, 3.85, 20.554], [7.691, 9.068, 24.726], [3.882, 5.564, 23.188], [5.252, 0.46, 20.592], [2.763, 7.312, 22.901], [9.134, 9.067, 23.207], [9.461, 7.34, 19.141], [5.397, 5.544, 17.413], [1.433, 2.104, 20.849], [5.29, 0.314, 22.707], [10.511, 2.058, 24.677], [10.542, 0.305, 22.722], [0.429, 7.299, 20.553], [8.154, 5.67, 19.45], [9.526, 7.066, 14.467], [4.022, 9.118, 15.016], [7.314, 3.997, 15.839], [9.388, 0.434, 19.111], [7.574, 2.017, 17.565], [6.85, 3.956, 19.049], [4.396, 6.76, 15.305], [4.006, 6.624, 17.261], [5.804, 9.219, 14.862], [7.412, 10.738, 16.116], [1.577, 0.335, 18.978], [6.253, 5.554, 13.964], [3.549, 0.394, 14.981], [2.64, 5.668, 17.281], [2.702, 2.218, 16.879], [3.519, 8.551, 16.711], [1.376, 7.863, 18.644], [10.221, 7.242, 16.901], [10.268, 10.256, 14.761], [11.32, 10.51, 13.45], [9.254, 3.675, 19.297], [9.891, 3.534, 17.02], [3.638, 2.245, 15.47], [6.935, 7.572, 19.508], [7.5, 7.688, 13.216], [3.032, 1.219, 12.196]]}, "notes_on_the_results": {"known_limit": "Where our DFT code holds a lanthanide's 4f shell in the core, it uses pslibrary's PAW files with an added f projector. That projector was set by agreement with VASP, so a repeat in VASP isn't wholly independent. "}, "run_times": ["melt and quench of 2 cells with the learned potential PET-MAD, 64 runs (170 atoms): 2,472 to 7,018 s each on 4 vCPUs (AMD EPYC, Intel Xeon).", "r²SCAN relaxation in our DFT code, 126 runs (170 atoms): 130 to 1,284 s each on 16 vCPUs (AMD EPYC, Intel Xeon).", "HSE06 single point in our DFT code, 4 runs (170 atoms): 498 to 1,972 s each on 16 vCPUs (AMD EPYC, Intel Xeon)."]}